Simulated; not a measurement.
{"formula": "Ni4PtZn", "space_group": "Cmmm", "property": "magnetic moments under pressure", "method": {"name": "r²SCAN, from cells of slightly less and more volume with the shape and atoms relaxed, at 0 K", "program": "dft", "known_error": "In our tests of r²SCAN on three strongly magnetic metals, the net moment's fall with pressure was within 12% of the measured one in two of them, but three times too small in YFe₂, and in 29 crystals whose d ln m/d ln V was 1 or more, another meta-GGA found no magnetic order in half, and typically differed by a factor of two in the rest."}, "notes": ["The values leave out spin–orbit coupling.", "The remaining notes are on the crystal's structure and ground state.", "r²SCAN can give a metal moments that are too large, or that the real one lacks, and can choose the wrong order."], "values": {"log_moment_slope_with_log_volume": 1.33, "hydrostatic_bulk_modulus_GPa": 202}, "structure": {"cell": {"a": 3.618, "b": 10.882, "c": 3.599}, "sites": [["Ni", "4i", 0, 0.3253, 0], ["Ni", "4j", 0, 0.1744, 0.5], ["Pt", "2a", 0, 0, 0], ["Zn", "2c", 0.5, 0, 0.5]], "relaxed_in": "r²SCAN", "starting_structure": "a calculated one from the Alexandria database"}, "ground_state": {"method": "r²SCAN", "program": "dft", "energy_above_hull_meV_per_atom": 64, "magnetic_order": "ferromagnetic"}, "notes_on_the_results": {"notes": ["With 2% less and more volume (steps of 0.02 in ln V), and the shape and atoms relaxed, in the same magnetic order, the pressure changes by +4.23 and −3.83 GPa, which is a bulk modulus of 202 GPa. Each 1% of volume changes a by 0.30%, b by 0.40% and c by 0.30%.", "The integral of the spin density's size, which is 0.58 μB per atom, changes by −2.73% when squeezed and by +2.59% when stretched, so d ln m/d ln V is 1.33. The net moment changes by −0.068 and +0.064 μB per formula unit."]}, "run_times": {"this_property": ["r²SCAN relaxation in a fixed cell, 6 runs (6 atoms, 1,200 k-points, spin-polarised): from 13 s to 37 s (both of those: 3 steps) on 16 vCPUs, summing to 2.5 min."]}}